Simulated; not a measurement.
{"step": "SiCl2N(CH3)2* → SiClN(CH3)2* + Cl*", "face": "NbSi₂(10-12)", "about": "Part of a network of reactions for the thermal atomic layer deposition of NbSi2 on itself. The slab was cut from the crystal at rev-vdW-DF2's lattice (a = 4.810, c = 6.607 Å), and is 7.6 Å thick, with its lowest 52% of atoms held and Si outermost. In rev-vdW-DF2 it had the lowest surface energy, by only 1 to 3%, of 24 endings of 6 low-index faces that aren't polar, each in its smallest cell, at chemical potentials midway between those of the film's equilibria with its two neighbouring solids. In rev-vdW-DF2's tests of this slab with Cl, CO and an adatom, a finer k-mesh than the energies' moved an energy of adsorption by up to 0.006 eV (0.5%), a wider cell (where the site was the same) by 0.01 eV (1.0%), and more held layers by 0.03 eV (2.5%), where the percentages are of those energies' mean size.", "method": "Plane-wave PAW DFT in our DFT code. rev-vdW-DF2 made the structures and vibrations, from starts that learned potentials proposed, and r²SCAN+rVV10, optB88-vdW and RPBE are single points on those structures. optB88-vdW is close kin to rev-vdW-DF2, so their agreement shows little, and RPBE has no dispersion, so it binds large fragments too weakly. A star marks what is adsorbed. Each fragment is alone in its cell on a clean face, where a film that grows is crowded and rough. Energies are electronic, with no zero-point energy unless they say so. The slab is Nb27Si60, with its lowest 45 atoms held, in a cell of 1.53 nm² by 25 Å, with a dipole correction. Its k-mesh is 2×2 shifted for structures and 3×3 shifted for energies, which are extrapolated from a Gaussian smearing of 0.2 eV. Each energy had a search for lower electronic states. rev-vdW-DF2's also tested for a magnet, and the other methods have spin only where it found one. Wavenumbers are with the slab held still, so by the reduced mass the stretch of a bond to one of its atoms is too low, by up to about half where that atom is much the lighter. Reactants and products are each at their lowest found, and apart, from runs that aren't among those timed here. Atoms count as bonded within 1.22 times the sum of their covalent radii plus 0.1 Å, and hollows of different stacking aren't told apart.", "search": "The learned potential PET-MAD began 18 scans and 40 guesses with the bonds half made, and refined the lowest, which it also tried at 24 other places. Another learned potential climbed from 32 copies of the lowest tops. DFT tried 3 of the lowest paths, and a lower one may exist. Moves between sites and conformers are taken to be faster than the step. One calculator jumped between all these structures, which is the likely cause of any warning on its trajectory's energy.", "known_errors": ["Against 15 barriers of small molecules on Ru, Rh, Ir and NiAl, derived from measurements (three are those of functionals that match molecular beams, one of them RPBE), the mean absolute error was 0.41 eV (46% of the mean size) in rev-vdW-DF2, 0.50 (55%) in r²SCAN+rVV10, 0.35 (39%) in optB88-vdW and 0.16 (18%) in RPBE. On average rev-vdW-DF2 put the 7 from the gas 0.56 eV (77%) too low, the 5 splittings on the surface 0.29 eV (31%) too low and the 3 recombinations 0.28 eV (22%) too high. In rev-vdW-DF2, 29 differences between them of over 0.2 eV (0.87 on average) were 58% off, and 86% had the right sign. So rev-vdW-DF2 missed our pass mark (0.2 eV and 25%, with differences under 50% off and 85% right in sign). RPBE met it. Trends between faces are barely tested. No measured case had a halogen, a precursor or a large ligand, or was on Mo or a silicide.", "A random 162 steps were searched again on PET-MAD alone, about three times as hard and from another seed. In rev-vdW-DF2 its top was over 0.1 eV lower (about 14% of a typical barrier) in 24, and that much higher in 11. Only 10 of the lower ones were converged saddles that lead to the products, and those were at most 0.5 eV lower.", "As a test of the program alone, VASP made r²SCAN+rVV10 single points on the same structures for 1099 steps of smaller fragments without spin. Its barriers differed from our DFT code's by a mean 0.004 eV (0.6% of their mean size), and by at most 0.03."], "outcome": "The top is a saddle that was converged on DFT's forces, with a negative curvature along its mode. DFT relaxations from its two sides gave the structures before and after it. Those could stop at 0.05 eV/Å, so either may be a shelf and no true minimum.", "top_above_the_reactants_eV": {"rev-vdW-DF2": 0.5, "r²SCAN+rVV10": 0.59, "optB88-vdW": 0.56, "RPBE": 0.63, "range": "0.13 eV, 23% of their mean size (0.09 eV without RPBE)"}, "reaction_energy_eV": {"rev-vdW-DF2": -0.35, "r²SCAN+rVV10": -0.34, "optB88-vdW": -0.23, "RPBE": -0.16, "range": "0.19 eV, 70% of their mean size (0.12 eV without RPBE)", "signs": "agree"}, "rates": {"about": "By transition-state theory, at kT/h over the highest in free energy of the top and the two sides, with no tunnelling, diffusion or count of equivalent paths. Where two fragments meet, a constant is per site, and is to be multiplied by both coverages. The adsorbate's atoms vibrate harmonically on a rigid slab, with imaginary modes and those under 50 cm⁻¹ raised to that, which understates the entropy of what is loosely bound.", "°C": [200, 300, 400], "forward": {"rev-vdW-DF2_zero_point_change_to_the_top_eV": -0.03, "rev-vdW-DF2_prefactor_over_the_top_at_300_°C_per_s": "5.8e+12", "log10_rate_constant_per_s": {"rev-vdW-DF2": [7.8, 8.7, 9.3], "r²SCAN+rVV10": [6.8, 7.9, 8.6], "optB88-vdW": [7.1, 8.1, 8.9], "RPBE": [6.4, 7.5, 8.3], "range": [1.4, 1.2, 1.0], "range_without_RPBE": [1.0, 0.8, 0.7]}}, "backward": {"rev-vdW-DF2_zero_point_change_to_the_top_eV": -0.01, "rev-vdW-DF2_prefactor_over_the_top_at_300_°C_per_s": "7.2e+12", "log10_rate_constant_per_s": {"rev-vdW-DF2": [3.9, 5.5, 6.6], "r²SCAN+rVV10": [3.1, 4.9, 6.1], "optB88-vdW": [4.6, 6.1, 7.1], "RPBE": [4.5, 6.0, 7.0], "range": [1.5, 1.2, 1.0], "range_without_RPBE": [1.5, 1.2, 1.0]}}}, "in_rev-vdW-DF2": {"apart": {"SiCl2N(CH3)2*": "N to 1 Si; Si to 1 Nb and 1 Si", "SiClN(CH3)2*": "N to 1 Si; Si to 2 Nb and 1 Si", "Cl*": "Cl to 1 Nb and 1 Si"}, "along_the_path": {"before": {"eV_against_the_top_on_the_structures_mesh": -0.1, "parting_Si10–Cl11_Å": 2.23, "bonded": "N to 1 Si; Si to 1 Nb and 1 Si; Cl to 1 Nb"}, "top": {"eV_against_the_top_on_the_structures_mesh": 0.0, "parting_Si10–Cl11_Å": 2.69, "bonded": "N to 1 Si; Si to 1 Nb and 1 Si; Cl to 1 Nb and 1 Si"}, "after": {"eV_against_the_top_on_the_structures_mesh": -0.39, "parting_Si10–Cl11_Å": 4.3, "bonded": "N to 1 Si; Si to 1 Nb and 2 Si; Cl to 1 Nb and 1 Si"}}, "at_the_top": {"bonds_to_the_slab_Å": {"N5–Si(s)": [2.01], "Si10–Nb(s)": [2.49], "Si10–Si(s)": [2.64], "Cl11–Si(s)": [2.36], "Cl11–Nb(s)": [2.7]}, "own_bonds_Å": {"C1–N5": 1.49, "N5–C6": 1.49, "N5–Si10": 1.89, "Si10–Cl11": 2.69, "Si10–Cl12": 2.1}, "bader_charge_e": -0.88, "bader_charges_e": {"C1": 0.28, "N5": -1.49, "C6": 0.27, "Si10": 1.26, "Cl11": -0.65, "Cl12": -0.73}, "work_function_eV": {"clean": 4.98, "with_it": 4.37}, "d_band_centre_of_the_bonded_atoms_when_clean_eV": 0.62, "largest_move_of_a_slab_atom_Å": 0.2, "wavenumbers_cm-1": "96i 48 71 92 119 144 151 170 190 200 213 231 269 311 379 442 517 530 873 998 1068 1090 1138 1199 1379 1406 1420 1422 1443 1447 2923 2936 3001 3004 3009 3041", "structure_Å": "C1 0.00 0.00 2.82; H2 -0.53 -0.05 3.79; H3 -0.02 -0.98 2.33; H4 1.05 0.28 3.00; N5 -0.62 1.04 1.96; C6 -0.33 2.37 2.56; H7 0.75 2.54 2.55; H8 -0.71 2.39 3.59; H9 -0.82 3.16 1.98; Si10 -2.39 0.91 1.31; Cl11 -2.39 -1.76 1.65; Cl12 -3.49 1.28 3.06; Si(s) -0.09 0.78 0.04; Nb(s) -2.50 1.29 -1.15; Nb(s) -1.11 -1.60 -0.73; Si(s) -3.47 -2.86 -0.14"}}, "run_times": ["a search for a fragment's poses with the learned potential PET-MAD (99 atoms): 778 s on 16 vCPUs (AMD EPYC).", "a search for a step's saddles with the learned potential PET-MAD (99 atoms): 635 s on 16 vCPUs (Intel Xeon).", "rev-vdW-DF2 search for a saddle and its ends in our DFT code, with the learned potential PET-MAD choosing the steps (99 atoms): 640 s on 16 vCPUs (AMD EPYC).", "rev-vdW-DF2 relaxation of a slab in our DFT code (87 atoms): 33 s on 16 vCPUs (AMD EPYC).", "rev-vdW-DF2 single point on a slab in our DFT code, with a search for lower electronic states, 3 runs (87 to 99 atoms): 16 to 233 s each on 16 vCPUs (AMD EPYC).", "r²SCAN+rVV10 single point on a slab in our DFT code, with a search for lower electronic states, 2 runs (87 to 99 atoms): 89 to 245 s each on 16 vCPUs (AMD EPYC, Intel Xeon).", "optB88-vdW single point on a slab in our DFT code, with a search for lower electronic states, 2 runs (87 to 99 atoms): 48 to 231 s each on 16 vCPUs (AMD EPYC, Intel Xeon).", "RPBE single point on a slab in our DFT code, with a search for lower electronic states, 2 runs (87 to 99 atoms): 24 to 43 s each on 16 vCPUs (AMD EPYC).", "searches for saddles and their ends with a learned potential, and not DFT (99 atoms): 26 s on one shared H100.", "rev-vdW-DF2 force constants of an adsorbate by finite differences in our DFT code, 2 runs (99 atoms): 508 to 784 s each on 16 vCPUs (AMD EPYC)."]}